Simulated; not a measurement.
{"formula": "LaMoB3", "space_group": "P2_1/m", "property": "relaxed structure and formation energy", "method": {"name": "r²SCAN", "program": "dft", "known_error": "On alloys and other crystals with few anions or none in our tests, it missed measured formation enthalpies by 0.05 eV per atom and volumes by 1.5% on average. Its competing phases and elements may have used any of our builds. Put on one zero, their energies agreed within 0.13 meV per atom in nine of ten, but about one magnetic run in fifty ended in another state."}, "notes": ["A learned potential took the relaxation's first steps, and DFT finished it. No distortion of lower symmetry was looked for, except any that an order of spins or orbitals brings, so the crystal may be unstable against one.", "The hull is built from a list of measured and predicted phases of these elements, in the same method. Most of those were relaxed by a learned potential and then loosely by DFT, which in a few left the potential's cell as it was.", "In our tests the cohesive energies of 22 transition metals missed by 0.4 eV per atom on average, and a compound carries its elements' errors in proportion.", "The states at the Fermi level are averaged over about 0.1 eV.", "A label such as B1 counts that element's sites, in the structure's order.", "Our list of phases has no other structure of this formula, so none was compared."], "structure": {"cell": {"a": 5.671, "b": 3.175, "c": 7.051, "beta": 105.76}, "sites": [["La", "2e", 0.1507, 0.25, 0.1931], ["Mo", "2e", 0.3216, 0.25, 0.7091], ["B", "2e", 0.5633, 0.25, 0.0321], ["B", "2e", 0.5872, 0.25, 0.506], ["B", "2e", 0.9185, 0.25, 0.5056]], "relaxed_in": "r²SCAN", "before_relaxation": {"source": "a guess, made by putting other elements into another crystal's structure, and relaxing or resizing it with learned potentials", "space_group": "P2_1/m", "cell": {"a": 5.674, "b": 3.168, "c": 7.041, "beta": 105.63}, "sites": [["La", "2e", 0.1511, 0.25, 0.1915], ["Mo", "2e", 0.3218, 0.25, 0.7078], ["B", "2e", 0.5626, 0.25, 0.0331], ["B", "2e", 0.5871, 0.25, 0.5067], ["B", "2e", 0.9189, 0.25, 0.5046]]}}, "values": {"formation_energy_eV_per_atom": -0.449, "energy_above_hull_meV_per_atom": 73, "cohesive_energy_eV_per_atom": 6.08, "band_gap_eV": 0.0, "states_at_fermi_level_per_eV_per_atom": 0.34, "unenhanced_sommerfeld_coefficient_mJ_per_K2_per_mol_of_atoms": 0.8, "density_g_per_cm3": 7.26, "volume_Å3_per_atom": 12.22, "magnetic_order": "none", "dimensions_of_bonding": 3, "is_polar": false, "nearest_neighbours_Å": {"B–B": 1.75, "Mo–B": 2.32, "La–B": 2.74}, "neighbours": {"La": "10 B at 2.74 to 3.21 Å, 4 La (2 at 3.18 and 2 at 3.21 Å) and 5 Mo (2 at 3.29, 2 at 3.34 and 1 at 3.50 Å)", "Mo": "9 B at 2.32 to 2.37 Å, 2 Mo at 3.18 Å and 5 La (2 at 3.29, 2 at 3.34 and 1 at 3.50 Å)", "B1": "2 B at 1.75 Å (130° apart), 3 Mo (1 at 2.32 and 2 at 2.37 Å) and 4 La (1 at 2.86, 2 at 3.01 and 1 at 3.21 Å)", "B2": "3 B (2 at 1.86 and 1 at 1.88 Å), 3 Mo (1 at 2.34 and 2 at 2.35 Å) and 3 La (2 at 2.74 and 1 at 2.83 Å)", "B3": "3 B (2 at 1.85 and 1 at 1.88 Å), 3 Mo (1 at 2.35 and 2 at 2.36 Å) and 3 La (2 at 2.76 and 1 at 2.86 Å)"}, "lowest_mixture_of_other_formulas": [{"formula": "LaB4", "space_group": "P4/mbm", "share_of_atoms": 0.5, "formation_energy_eV_per_atom": -0.623, "structure_is_from": "the Materials Project"}, {"formula": "MoB", "space_group": "I4_1/amd", "share_of_atoms": 0.4, "formation_energy_eV_per_atom": -0.525, "structure_is_from": "the Materials Project"}, {"formula": "La", "share_of_atoms": 0.1}], "energy_above_that_mixture_meV_per_atom": 73}, "notes_on_the_results": {"notes": ["The formation energy is relative to double hcp La, bcc Mo and α-rhombohedral B.", "The relaxed crystal is itself among the listed phases, one built by analogy with a form of DyMoB₃.", "No lower state came from starting with parallel or opposed spins."]}, "run_times": {"relaxation_and_ground_state": ["The learned potential PET-MAD, first guess at the structure, which DFT may not use (10 atoms): 8 s on 4 vCPUs (AMD EPYC).", "r²SCAN single point, 8 runs (10 atoms): from 10 s (240 k-points, light settings) to 27 s (240 k-points, spin-polarised, light settings) on 4 vCPUs (AMD EPYC), summing to 2.0 min.", "r²SCAN single point, 5 runs: from 9 s (10 atoms, 720 k-points) to 13 s (20 atoms, 135 k-points, spin-polarised, light settings) on 16 vCPUs (AMD EPYC), summing to 53 s.", "r²SCAN relaxation (10 atoms, 320 k-points, 6 steps): 14 s on 16 vCPUs (AMD EPYC).", "r²SCAN single point with band energies (10 atoms, 360 k-points, bands at 484 k-points): 11 s on 16 vCPUs (AMD EPYC).", "Together these used 29 vCPU-minutes."]}}